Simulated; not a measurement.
{"property": "formation energy and charge levels of a defect in a 2D semiconductor or insulator", "host": "monolayer TiS₃ (ZrSe₃ type)", "formula": "TiS3", "defect": "an adatom of Al", "symbol": "Al_ad", "series": ["Adatoms on monolayer TiS₃, with what is put in changing", "Monolayers with Al as an adatom, with the host changing"], "method": "Plane-wave PAW DFT in our DFT code, on a free-standing monolayer that repeats only in its plane, with no symmetry and no vibrations. r²SCAN+rVV10 made 129 rough relaxations in a cell of 64 sites at one k-point, from different sites, remade bonds, random moves and net spins, and from the lowest neutral shapes among 120 relaxations in a learned potential. The search had no starts from the learned potential PET-MAD. In 3,051 other cases its starts gave a neutral form over 0.1 eV (4% of a typical gap) below the other first starts' in 1.0%, and such a form of another defect in 2.4%. That test covered only neutral states. r²SCAN+rVV10 relaxed the lowest few at each charge in the main cell of 192 sites at Γ, and HSE06, which has no dispersion here, relaxed the lowest few of those, and each charge's shape at the next. r²SCAN+rVV10 also tried HSE06's lowest. rev-vdW-DF2 relaxed only r²SCAN+rVV10's lowest, or failing that HSE06's. Each of these three functionals has its own lattice, which is held. Forces were brought under 0.025 eV/Å. The charges from −2 to +2 were tried. The screened hybrid is a single point on HSE06's structure. It is r²SCAN with a share of exact exchange that follows the sheet's calculated screening, from 8% at short range to 100% at long range. Spin–orbit coupling is only in the values that name it, which are single points with any moment along the normal. Each listed charge's lowest state in the main cell was tested by our DFT code's search for lower electronic states. A charged cell is corrected to a lone defect by our own form of the dielectric-slab correction (after Komsa and others, Phys. Rev. X 4, 031044), with r²SCAN+rVV10's static polarisabilities and the far atoms' potentials.", "lab_check_and_known_error": "This kind missed its lab check for levels, sites and ionisation energies, and passed it for the type of doping. The levels were measured by tunnelling in Mo and W dichalcogenides on substrates, while these sheets are free, and are themselves uncertain by 0.1 to 0.35 eV. With spin–orbit shifts added, HSE06's one-electron levels missed 21 measured depths by 0.30 eV on average (14% of the gap, against a mark of 10%), mostly by being shallower, and ordered 87% of clearly different pairs rightly. Its charge transition levels missed 12 by 0.29 eV (15%), the screened hybrid's by 0.27 (14%), and both ordered only 55% rightly. HSE06 had the measured type of doping in 24 of 26 cases, and the site, shape or spin in 10 of 14, some of them measured on thicker crystals, and two hosts' ionisation energies missed by 3% on average. Before doubtful measurements were set aside those were 25 of 29, 10 of 15 and, for three hosts, 6%. No formation energy was checked against a measurement. In r²SCAN+rVV10, and mostly in Mo and W dichalcogenides, a cell about twice as large moved formation energies and levels by 0.02 eV on average (under 1% of the mean energy or gap), though a shallow carrier's can move by 0.2. In that functional VASP repeated 49 formation energies to 0.02 eV on average (0.7% of their mean size), and 99 levels to under 0.01 eV (0.3% of the gap). In 59 cases from across this kind, a search with three times the starts found an HSE06 state that was over 0.1 eV lower (4% of a typical gap) at 10 of 195 charges, by up to 0.85 eV, though at none in a Mo or W dichalcogenide.", "definitions": "A defect counts as named while its guests stay near their sites and no other atom leaves its own by most of a bond. Other defects of the same atoms, such as swaps, weren't searched in full. Charge transition levels are thermodynamic, between the lowest shapes and spins found at each charge, and include the weakly screened energy of charging a sheet in vacuum. Of the band gaps, only the screened hybrid's and G₀W₀'s have that energy too, so a level just beyond another method's edge (a negative depth) can be inside a free sheet's gap. The screened hybrid's depths can be a few tenths of an eV too large, as its gap is mostly wider than G₀W₀'s and lacks spin–orbit coupling. A substrate or a dielectric would narrow the gap, and make donors and acceptors shallower. A carrier spreads over the cell if its mean weight on the outer half of the atoms is over 60% of that on all. A charge that is only such a carrier isn't counted, and a method that doesn't hold a charge has no value for its levels. A defect that is positive at mid-gap acts as a donor, and one that is negative as an acceptor, while a neutral one may still be a deep trap. There two charges are given where a level lies within 0.1 eV, and a neutral defect's spread carrier counts as given up. The screening length is 2π times the in-plane polarisability. One-electron levels are Kohn–Sham eigenvalues above that method's valence band, aligned by the far atoms with no charge correction. They're among the ten bands on either side of the last filled one, less those that spread over the cell. Without spin or spin–orbit coupling each holds two electrons. HSE06's solid reservoirs have r²SCAN+rVV10's cells, which are scaled to its own minimum unless they hold layers, chains or molecules. In a limit that is rich in one of the host's elements, the monolayer sets the other's, and no further compound is considered. A method in which the monolayer is unstable against its elements has no such limits. Heights count from the bent sheet, and nearest atoms are in Å from the defect's middle, with z along the normal. Moments are Hirshfeld's. A small v is a vacancy.", "notes": ["In HSE06 and r²SCAN+rVV10 neutral Al_ad is metastable, since the same atoms are lower as another defect, which is described at the end. No barrier between them was calculated, and no other neutral value is of that form.", "Al_ad(+1) is counted, in r²SCAN+rVV10 and the runs that start from it, with a net spin of 0 μB and another shape. There: One Al lies 2.62 Å from the sheet's middle plane, in line with a site of S along the normal, with 5 S at 2.22, 2.25, 2.33, 2.36 and 2.43 Å and 2 Ti at 3.04 and 3.06 Å. Of the host's atoms, these have drawn apart: S–S from 2.04 to 2.62 Å, S–Ti from 2.49 to 3.01 Å and S–Ti from 2.49 to 3.24 Å.", "Al_ad(0) is counted, in r²SCAN+rVV10 and the runs that start from it, with another shape. There: One S lies 1.11 Å outwards and 0.35 Å sideways from a site of S, with 1 S at 2.08 Å and 1 Al at 2.24 Å. From it, that site's other neighbours are 2 Ti at 3.68 and 3.72 Å. One Al lies 2.72 Å from the sheet's middle plane, in line with a site of S along the normal, with 5 S at 2.22, 2.24, 2.26, 2.42 and 2.44 Å and 2 Ti at 3.08 and 3.18 Å. Of the host's atoms, these have drawn together: S–S from 2.97 to 2.27 Å. Of the host's atoms, these have drawn apart: S–S from 2.04 to 2.61 Å and S–Ti from 2.66 to 3.20 Å.", "Al_ad(0) has another spin within 0.05 eV in HSE06, so its spin is undecided.", "At the charge -2, r²SCAN+rVV10 didn't hold a further electron at the defect.", "In the screened hybrid the charge -1 is stable over less than 0.15 eV, which is within the method's error."], "host_values": {"lattice_constants_Å": {"HSE06": [3.395, 5.007], "r²SCAN+rVV10": [3.401, 5.007], "rev-vdW-DF2": [3.396, 4.993]}, "bonds_in_HSE06_Å": {"S–S": [2.03], "Ti–S": [2.44, 2.47, 2.66]}, "band_gap_eV": {"HSE06": 1.09, "screened hybrid": 1.51, "r²SCAN+rVV10": 0.52, "rev-vdW-DF2": 0.3, "r²SCAN+rVV10 with spin–orbit coupling": 0.52, "G₀W₀ from r²SCAN, on HSE06's structure": 1.37}, "valence_band_from_the_vacuum_eV": {"HSE06": -5.76, "screened hybrid": -6.03, "r²SCAN+rVV10": -5.59, "rev-vdW-DF2": -5.58, "r²SCAN+rVV10 with spin–orbit coupling": -5.59}, "static_screening_length_in_r²SCAN+rVV10_Å": 69.6, "formation_energy_eV_per_formula_unit": {"HSE06": -4.48, "r²SCAN+rVV10": -4.47, "rev-vdW-DF2": -4.16}}, "formation_energy_when_neutral_eV": {"caution": "Some of these results are doubtful; see the notes after them.", "from fcc Al": {"HSE06": 0.85, "r²SCAN+rVV10": 0.72, "rev-vdW-DF2": 0.52}, "notes_on_the_results": {"caution": ["A carrier spreads over the cell, so this value depends on the cell's size. In r²SCAN+rVV10 it moves by +0.51 eV from Γ to the zone's boundary. In HSE06 the neutral adatom has moved one of the sheet's atoms 1.3 Å off its site, so this isn't a plain adatom's value. At the charge 0, r²SCAN+rVV10 has another shape or spin than HSE06, and rev-vdW-DF2 starts from that. At the charge 0 the same atoms were 0.3 eV lower as another defect, in HSE06, which isn't counted."]}}, "energy_released_as_the_free_neutral_atom_joins_the_sheet_eV": {"HSE06": 2.58, "r²SCAN+rVV10": 3.02, "rev-vdW-DF2": 2.83}, "charge_with_the_Fermi_level_at_mid_gap": {"HSE06": "+1", "screened hybrid": "+1", "r²SCAN+rVV10": "0", "rev-vdW-DF2": "+1"}, "charges_stable_within_the_gap": {"HSE06": [1, 0], "screened hybrid": [2, 1, 0, -1]}, "charge_transition_levels": [{"transition": "(+2/+1)", "caution": "Some of these results are doubtful; see the notes after them.", "from_the_vacuum_eV": {"HSE06": -5.9, "screened hybrid": -5.87, "r²SCAN+rVV10": -5.93, "rev-vdW-DF2": -6.2, "r²SCAN+rVV10 with spin–orbit coupling": -5.93}, "above_the_valence_band_eV": {"HSE06": -0.13, "screened hybrid": 0.15, "r²SCAN+rVV10": -0.34, "rev-vdW-DF2": -0.62, "r²SCAN+rVV10 with spin–orbit coupling": -0.34}, "below_the_conduction_band_eV": {"HSE06": 1.22, "screened hybrid": 1.35, "r²SCAN+rVV10": 0.86, "rev-vdW-DF2": 0.92, "r²SCAN+rVV10 with spin–orbit coupling": 0.86}, "notes_on_the_results": {"caution": ["The defect overlaps its images, so this value depends on the cell's size. In r²SCAN+rVV10 it moves by +0.12 eV from Γ to the zone's boundary. At the charge +1, r²SCAN+rVV10 has another shape or spin than HSE06, and rev-vdW-DF2 starts from that. At the charge +1 the same atoms were 0.5 eV lower as another defect, in r²SCAN+rVV10's rough search, which isn't counted."]}}, {"transition": "(+1/0)", "caution": "Some of these results are doubtful; see the notes after them.", "from_the_vacuum_eV": {"HSE06": -5.02, "screened hybrid": -5.16, "r²SCAN+rVV10": -5.46, "rev-vdW-DF2": -5.62, "r²SCAN+rVV10 with spin–orbit coupling": -5.46}, "above_the_valence_band_eV": {"HSE06": 0.75, "screened hybrid": 0.86, "r²SCAN+rVV10": 0.13, "rev-vdW-DF2": -0.04, "r²SCAN+rVV10 with spin–orbit coupling": 0.13}, "below_the_conduction_band_eV": {"HSE06": 0.34, "screened hybrid": 0.64, "r²SCAN+rVV10": 0.39, "rev-vdW-DF2": 0.33, "r²SCAN+rVV10 with spin–orbit coupling": 0.39}, "notes_on_the_results": {"caution": ["A carrier spreads over the cell, so this is a shallow, band-like level whose depth is mostly set by the cell's size, above all in the screened hybrid. In r²SCAN+rVV10 it moves by +0.20 eV from Γ to the zone's boundary. In HSE06 the neutral adatom has moved one of the sheet's atoms 1.3 Å off its site, so this isn't a plain adatom's value. At the charge +1, r²SCAN+rVV10 has another shape or spin than HSE06, and rev-vdW-DF2 starts from that. At the charge 0, r²SCAN+rVV10 has another shape or spin than HSE06, and rev-vdW-DF2 starts from that. At the charge +1 the same atoms were 0.5 eV lower as another defect, in r²SCAN+rVV10's rough search, which isn't counted. At the charge 0 the same atoms were 0.3 eV lower as another defect, in HSE06, which isn't counted."]}}, {"transition": "(0/-1)", "caution": "Some of these results are doubtful; see the notes after them.", "from_the_vacuum_eV": {"HSE06": -4.34, "screened hybrid": -4.54, "r²SCAN+rVV10": -4.44, "rev-vdW-DF2": -4.85, "r²SCAN+rVV10 with spin–orbit coupling": -4.44}, "above_the_valence_band_eV": {"HSE06": 1.43, "screened hybrid": 1.48, "r²SCAN+rVV10": 1.15, "rev-vdW-DF2": 0.73, "r²SCAN+rVV10 with spin–orbit coupling": 1.15}, "below_the_conduction_band_eV": {"HSE06": -0.33, "screened hybrid": 0.02, "r²SCAN+rVV10": -0.63, "rev-vdW-DF2": -0.43, "r²SCAN+rVV10 with spin–orbit coupling": -0.63}, "notes_on_the_results": {"caution": ["A carrier spreads over the cell at one of the two charges, so this value depends on the cell's size. In r²SCAN+rVV10 it moves by -0.26 eV from Γ to the zone's boundary. In HSE06 the neutral adatom has moved one of the sheet's atoms 1.3 Å off its site, so this level may join two forms. At the charge 0, r²SCAN+rVV10 has another shape or spin than HSE06, and rev-vdW-DF2 starts from that. At the charge -1 the carrier is lower when spread over the cell in HSE06, where a higher state that holds it is counted. At the charge 0 the same atoms were 0.3 eV lower as another defect, in HSE06, which isn't counted."]}}], "agreement_of_the_methods": "HSE06, r²SCAN+rVV10 and rev-vdW-DF2 agree on the sign of the formation energy from the elements, and span 0.33 eV, or 39% of the largest. HSE06, screened hybrid, r²SCAN+rVV10 and rev-vdW-DF2 disagree on its charge at mid-gap. From the vacuum, the 4 functionals' (+2/+1) levels span 0.33 eV, or 30% of HSE06's gap. From the vacuum, the 4 functionals' (+1/0) levels span 0.60 eV, or 55% of HSE06's gap. From the vacuum, the 4 functionals' (0/-1) levels span 0.51 eV, or 47% of HSE06's gap.", "states": [{"charge": 2, "method": "HSE06", "net_spin_μB": 1, "structure": "One S lies 1.35 Å outwards and 0.33 Å sideways from a site of S, with 1 S at 2.06 Å and 1 Al at 2.24 Å. From it, that site's other neighbours are 2 Ti at 3.74 and 3.88 Å. One S lies 1.18 Å outwards and 0.38 Å sideways from a site of S, with 1 S at 2.08 Å and 1 Al at 2.23 Å. From it, that site's other neighbours are 2 Ti at 3.63 and 3.69 Å. One Al lies 0.18 Å beyond the sheet's outer plane of atoms, in line with a site of S along the normal, with 5 S at 2.24 (×2), 2.35 (×2) and 2.66 Å and 1 Ti at 3.13 Å. Those two sites are 4.51 Å apart, in one plane of atoms.", "largest_moments_μB": ["Ti 0.85"], "Bader_charges_e": ["S -0.60", "S -0.65", "Al +2.31"], "one_electron_levels_in_the_gap_eV": {"HSE06": ["0.95: up, empty, 69% on Ti, 30% on S", "0.95: down, empty, 69% on Ti, 30% on S"], "r²SCAN+rVV10 with spin–orbit coupling": ["0.33: filled", "0.43: empty", "0.49: empty"]}, "charge_correction_eV": 2.75, "nearest_atoms": ["S 1.47 1.25 4.18", "S -1.60 -1.12 4.01", "Al 0.14 -0.13 3.03", "S 1.63 2.77 2.80", "S -1.70 -2.86 2.88", "S 0.02 0.05 0.68", "S 1.94 -1.65 3.16", "Ti -3.54 -2.50 1.19", "S -1.79 1.69 2.90", "Ti 0.08 -2.67 1.20", "Ti 3.55 2.51 1.16", "Ti -0.22 2.65 1.15", "S 3.39 0.03 0.50", "S -3.40 -0.01 0.50", "S 5.01 1.51 2.78", "S -5.03 -1.51 2.79", "S 1.67 2.53 -0.43", "S -1.73 -2.49 -0.45"], "next_states_found": [{"higher_by_eV": {"HSE06": 0.09}, "net_spin_μB": 1, "structure": "One S lies 1.21 Å outwards and 0.51 Å sideways from a site of S, with 1 S at 2.08 Å and 1 Al at 2.23 Å. From it, that site's other neighbours are 2 Ti at 3.65 and 3.83 Å. One Al lies 0.02 Å beyond the sheet's outer plane of atoms, in line with a site of S along the normal, with 5 S at 2.23, 2.30 (×2), 2.36 and 2.58 Å and 2 Ti at 3.11 and 3.19 Å. Of the host's atoms, these have drawn apart: S–Ti from 2.47 to 3.35 Å."}, {"higher_by_eV": {"HSE06": 0.51}, "net_spin_μB": 1, "structure": "One S lies 1.33 Å outwards and 0.33 Å sideways from a site of S, with 1 S at 2.07 Å and 1 Al at 2.22 Å. From it, that site's other neighbours are 2 Ti at 3.78 and 3.89 Å. One Al lies 2.80 Å from the sheet's middle plane, in line with a site of S along the normal, with 5 S at 2.22, 2.27, 2.30, 2.39 and 2.49 Å and 2 Ti at 3.03 and 3.22 Å."}]}, {"charge": 1, "method": "HSE06", "net_spin_μB": 2, "structure": "One S lies 1.23 Å outwards and 0.35 Å sideways from a site of S, with 1 S at 2.08 Å and 1 Al at 2.24 Å. From it, that site's other neighbours are 2 Ti at 3.63 and 3.71 Å. One S lies 1.23 Å outwards and 0.35 Å sideways from a site of S, with 1 S at 2.08 Å and 1 Al at 2.24 Å. From it, that site's other neighbours are 2 Ti at 3.64 and 3.71 Å. One Al lies 0.15 Å beyond the sheet's outer plane of atoms, in line with a site of S along the normal, with 5 S at 2.24 (×2), 2.34 and 2.48 (×2) Å and 2 Ti at 3.18 Å. Those two sites are 4.52 Å apart, in one plane of atoms.", "largest_moments_μB": ["Ti 0.84", "Ti 0.84"], "Bader_charges_e": ["S -0.65", "S -0.65", "Al +2.31"], "one_electron_levels_in_the_gap_eV": {"HSE06": [], "r²SCAN+rVV10 with spin–orbit coupling": ["0.39 (×2): empty"]}, "charge_correction_eV": 0.67, "nearest_atoms": ["S 1.60 1.16 4.06", "S -1.60 -1.15 4.06", "Al 0.00 0.00 2.99", "S -1.68 -2.86 2.88", "S 1.68 2.86 2.88", "S 0.00 0.00 0.65", "S 1.86 -1.64 3.07", "S -1.86 1.64 3.07", "Ti 3.52 2.50 1.19", "Ti -3.52 -2.50 1.19", "Ti -0.12 2.63 1.22", "Ti 0.12 -2.63 1.21", "S -3.39 -0.02 0.50", "S 3.39 0.01 0.50", "S 5.02 1.50 2.79", "S -5.02 -1.50 2.79", "S 1.72 2.50 -0.45", "S -1.72 -2.50 -0.45"], "next_states_found": [{"higher_by_eV": {"HSE06": 0.35}, "net_spin_μB": 0, "structure": "One S lies 0.91 Å outwards and 1.32 Å sideways from a site of S, with 1 Al at 2.08 Å and 1 Ti at 2.64 Å. From it, that site's other neighbours are 1 S at 3.27 Å and 1 Ti at 4.30 Å. One Al lies 1.04 Å outwards and 0.77 Å sideways from a site of S, with 3 S at 2.08, 2.14 and 2.25 Å and 2 Ti at 3.05 and 3.27 Å. Of the host's atoms, these have drawn apart: S–Ti from 2.47 to 3.62 Å."}, {"higher_by_eV": {"HSE06": 0.43}, "net_spin_μB": 0, "structure": "One S lies 1.20 Å outwards and 0.29 Å sideways from a site of S, with 1 S at 2.07 Å and 1 Al at 2.24 Å. From it, that site's other neighbours are 2 Ti at 3.73 and 3.76 Å. One Al lies 2.71 Å from the sheet's middle plane, in line with a site of S along the normal, with 5 S at 2.21, 2.24, 2.27, 2.40 and 2.51 Å and 2 Ti at 3.10 and 3.23 Å. Of the host's atoms, these have drawn apart: S–S from 2.03 to 2.66 Å and S–Ti from 2.66 to 3.30 Å."}]}, {"charge": 0, "method": "HSE06", "net_spin_μB": 1, "structure": "One S lies 1.25 Å outwards and 0.34 Å sideways from a site of S, with 1 S at 2.08 Å and 1 Al at 2.25 Å. From it, that site's other neighbours are 2 Ti at 3.64 and 3.73 Å. One S lies 1.24 Å outwards and 0.35 Å sideways from a site of S, with 1 S at 2.08 Å and 1 Al at 2.25 Å. From it, that site's other neighbours are 2 Ti at 3.64 and 3.74 Å. One Al lies 0.15 Å beyond the sheet's outer plane of atoms, in line with a site of S along the normal, with 5 S at 2.25 (×2), 2.34 and 2.48 (×2) Å and 2 Ti at 3.17 Å. Those two sites are 4.52 Å apart, in one plane of atoms.", "largest_moments_μB": ["Ti 0.83", "Ti 0.83", "Ti -0.09", "Ti -0.09", "Ti -0.08", "Ti -0.08", "Ti -0.06"], "Bader_charges_e": ["S -0.67", "S -0.67", "Al +2.31"], "electrons_spread_over_the_cell": 1, "one_electron_levels_in_the_gap_eV": {"HSE06": [], "r²SCAN+rVV10 with spin–orbit coupling": ["0.35: filled"]}, "nearest_atoms": ["S 1.59 1.16 4.08", "S -1.59 -1.16 4.08", "Al 0.00 0.00 2.99", "S -1.69 -2.85 2.88", "S 1.68 2.86 2.88", "S 0.00 0.00 0.65", "S 1.87 -1.63 3.07", "S -1.87 1.63 3.07", "Ti 3.53 2.49 1.18", "Ti -3.53 -2.50 1.18", "Ti 0.11 -2.63 1.22", "Ti -0.12 2.63 1.22", "S -3.40 -0.02 0.50", "S 3.39 0.01 0.50", "S -5.02 -1.50 2.79", "S 5.02 1.50 2.79", "S 1.72 2.50 -0.45", "S -1.72 -2.50 -0.45"], "next_states_found": [{"higher_by_eV": {"HSE06": 0.01}, "net_spin_μB": 3, "structure": "One S lies 1.22 Å outwards and 0.35 Å sideways from a site of S, with 1 S at 2.08 Å and 1 Al at 2.25 Å. From it, that site's other neighbours are 2 Ti at 3.63 and 3.71 Å. One S lies 1.23 Å outwards and 0.35 Å sideways from a site of S, with 1 S at 2.08 Å and 1 Al at 2.25 Å. From it, that site's other neighbours are 2 Ti at 3.63 and 3.71 Å. One Al lies 0.13 Å beyond the sheet's outer plane of atoms, in line with a site of S along the normal, with 5 S at 2.25 (×2), 2.33 and 2.48 (×2) Å and 2 Ti at 3.17 Å. Those two sites are 4.52 Å apart, in one plane of atoms."}, {"higher_by_eV": {"HSE06": 0.04}, "net_spin_μB": 1, "structure": "One S lies 0.82 Å outwards and 1.29 Å sideways from a site of S, with 1 Al at 2.09 Å and 1 Ti at 2.60 Å. From it, that site's other neighbours are 1 S at 3.26 Å and 1 Ti at 4.24 Å. One Al lies 0.94 Å outwards and 0.81 Å sideways from a site of S, with 3 S at 2.09, 2.13 and 2.24 Å and 2 Ti at 2.95 and 3.23 Å. Of the host's atoms, these have drawn apart: S–Ti from 2.47 to 3.54 Å."}]}, {"charge": -1, "method": "HSE06", "net_spin_μB": 0, "structure": "One Al lies 1.79 Å beyond the sheet's outer plane of atoms, in line with a site of S on the sheet's far side along the normal, with 2 S at 2.37 Å. Of the host's atoms, these have drawn apart: S–S from 2.03 to 2.75 Å.", "Bader_charges_e": ["Al +0.93"], "one_electron_levels_in_the_gap_eV": {"HSE06": ["0.10: filled, 60% on Al, 28% on S, 12% on Ti"], "r²SCAN+rVV10 with spin–orbit coupling": ["0.04 (×4): filled"]}, "charge_correction_eV": 0.73, "nearest_atoms": ["Al 0.00 0.00 4.59", "S -0.01 1.37 2.66", "S -0.01 -1.38 2.67", "Ti 1.61 -0.01 1.41", "Ti -1.62 -0.01 1.41"], "next_states_found": [{"higher_by_eV": {"HSE06": 0.13}, "net_spin_μB": 0, "structure": "One Al lies 1.62 Å beyond the sheet's outer plane of atoms, with 3 S at 2.33, 2.36 and 2.61 Å and 1 Ti at 3.16 Å. Of the host's atoms, these have drawn apart: S–S from 2.03 to 2.77 Å and S–Ti from 2.47 to 3.11 Å."}]}], "lowest_neutral_shapes_of_the_search": [{"method": "r²SCAN+rVV10, roughly, in the small cell", "above_the_lowest_eV": 0.0, "net_spin_μB": 1, "structure": "One S lies 0.79 Å outwards and 1.30 Å sideways from a site of S, with 1 Al at 2.10 Å and 1 Ti at 2.62 Å. From it, that site's other neighbours are 1 S at 3.27 Å and 1 Ti at 4.25 Å. One Al lies 0.97 Å outwards and 0.80 Å sideways from a site of S, with 3 S at 2.10, 2.15 and 2.26 Å and 2 Ti at 3.00 and 3.28 Å. Of the host's atoms, these have drawn apart: S–Ti from 2.49 to 3.41 Å."}, {"method": "r²SCAN+rVV10, roughly, in the small cell", "above_the_lowest_eV": 0.08, "net_spin_μB": 1, "structure": "One Al lies 2.69 Å from the sheet's middle plane, in line with a site of S along the normal, with 5 S at 2.19, 2.27 (×2) and 2.42 (×2) Å and 2 Ti at 3.01 and 3.06 Å. Of the host's atoms, these have drawn apart: S–S from 2.04 to 2.68 Å, S–Ti from 2.49 to 2.95 Å and S–Ti from 2.49 to 3.43 Å."}, {"method": "r²SCAN+rVV10, roughly, in the small cell", "above_the_lowest_eV": 0.08, "net_spin_μB": 1, "structure": "One S lies 1.03 Å outwards and 0.28 Å sideways from a site of S, with 1 S at 2.09 Å and 1 Al at 2.24 Å. From it, that site's other neighbours are 2 Ti at 3.45 and 3.59 Å. One Al lies 2.73 Å from the sheet's middle plane, in line with a site of S along the normal, with 5 S at 2.22, 2.24, 2.28, 2.39 and 2.48 Å and 2 Ti at 3.01 and 3.08 Å. Of the host's atoms, these have drawn together: S–S from 2.97 to 2.18 Å. Of the host's atoms, these have drawn apart: S–S from 2.04 to 2.62 Å."}, {"method": "r²SCAN+rVV10, roughly, in the small cell", "above_the_lowest_eV": 0.13, "net_spin_μB": 1, "structure": "One Al lies 1.36 Å beyond the sheet's outer plane of atoms, in a hollow, with 3 S at 2.21, 2.23 and 2.38 Å and 1 Ti at 2.97 Å. Of the host's atoms, these have drawn apart: S–S from 2.04 to 2.91 Å and S–Ti from 2.49 to 3.36 Å."}], "the_same_neutral_atoms_as_another_defect": {"lower_by_eV": {"HSE06": 0.33, "r²SCAN+rVV10": 0.16}, "method": "HSE06", "net_spin_μB": 1, "structure": "One S lies 2.04 Å outwards and 1.09 Å sideways from a site of S, with 1 S at 2.11 Å and 1 Al at 2.18 Å. From it, that site's other neighbours are 2 Ti at 3.96 and 4.34 Å. One S lies 0.05 Å inwards and 1.01 Å sideways from a site of S, with 1 S at 2.11 Å, 2 Ti at 2.43 and 2.54 Å and 1 Al at 2.59 Å. One Al lies 1.14 Å beyond the sheet's outer plane of atoms, in a hollow, with 4 S at 2.17 (×3) and 2.59 Å and 1 Ti at 2.77 Å. A site of S is empty, and around it Ti–Ti is 3.85 Å, against 3.40 Å in the perfect sheet. Those two sites are 2.03 Å apart, in one plane of atoms. Of the host's atoms, these have drawn apart: S–S from 2.03 to 2.93 Å."}, "run_times": ["r²SCAN+rVV10 single point in our DFT code (64 atoms): 19 s on 4 vCPUs (AMD EPYC).", "r²SCAN+rVV10 rough relaxations of the search, up to eight in turn, in our DFT code, 23 runs (65 atoms): 54 to 5,218 s each on 4 vCPUs (AMD EPYC 9755).", "relaxations with a learned potential, and not DFT (65 atoms): 12 s on one shared H100.", "r²SCAN+rVV10 single point in our DFT code, 6 runs (192 to 193 atoms): 58 to 472 s each on 16 vCPUs (AMD EPYC, AMD EPYC 9755).", "r²SCAN+rVV10 relaxation in our DFT code, 20 runs (193 atoms): 226 to 1,351 s each on 16 vCPUs (AMD EPYC 9755).", "HSE06 single point in our DFT code (192 atoms): 14 s on one H200.", "HSE06 relaxation in our DFT code, 24 runs (193 atoms): 16 to 76 s each on one H100.", "r²SCAN+rVV10 search for a lower electronic state in our DFT code, 8 runs (193 atoms): 468 to 2,299 s each on 16 vCPUs (AMD EPYC 9755, Intel Xeon 6975P-C).", "HSE06 search for a lower electronic state in our DFT code, 7 runs (193 atoms): 52 to 86 s each on one H100.", "screened hybrid single point in our DFT code (192 atoms): 42 s on one H200.", "screened hybrid single point with a search for a lower electronic state in our DFT code, 4 runs (193 atoms): 61 to 203 s each on one H100.", "rev-vdW-DF2 single point in our DFT code (192 atoms): 39 s on 16 vCPUs (AMD EPYC).", "rev-vdW-DF2 relaxation with a search for a lower electronic state in our DFT code, 4 runs (193 atoms): 227 to 764 s each on 16 vCPUs (AMD EPYC 9755).", "r²SCAN+rVV10 spin–orbit single point in our DFT code (192 atoms): 20 s on one H200.", "r²SCAN+rVV10 spin–orbit single point with a search for a lower electronic state in our DFT code, 4 runs (193 atoms): 28 to 60 s each on one H100."]}